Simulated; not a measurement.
{"material": "amorphous Al₆₅P₂₄B₁₁ oxide", "nominal_atomic_percent": {"Al": 23.72, "B": 4.01, "O": 63.5, "P": 8.76}, "how_its_cells_were_made": "The learned potential PET-MAD-S 1.6 cooled 6 melts of about 100 atoms (starting temperature 3900 to 4400 K) at 110 to 120 K/ps, with its pressure corrected to DFT's, to 45% of their starting temperature, and then to 300 K in a few ps. VASP, in r²SCAN+rVV10 without spin, then relaxed each glass's atoms and volume at 0 K. Springs kept the hot anions from pairing. So fast a quench leaves more disorder than a real glass has, and the composition may really crystallise or unmix.", "cell": "Number 1 of 6. One cell's values scatter about the glass's.", "atoms_in_the_cell": {"Al": 23, "B": 4, "O": 63, "P": 9}, "structure": {"method": "A learned potential's quench, last relaxed in r²SCAN+rVV10 by our DFT code.", "cubic_cell_side_angstrom": 10.541, "positions_angstrom": {"Al": [[6.54, 1.82, 4.59], [1.17, 7.64, 8.88], [9.21, 8.67, 2.85], [1.59, 1.88, 9.43], [5.3, 2.37, 1.08], [0.68, 4.04, 6.89], [3.89, 3.62, 9.19], [5.44, 0.69, 9.51], [5.95, 8.89, 8.36], [4.07, 6.41, 2.18], [1.47, 8.07, 3.74], [6.48, 9.65, 1.2], [7.71, 1.34, 7.52], [2.39, 1.38, 1.9], [8.34, 8.8, 10.19], [2.65, 9.94, 9.61], [4.92, 7.69, 4.96], [6.28, 6.34, 6.99], [9.19, 0.17, 5.52], [0.65, 1.01, 7.12], [1.31, 6.11, 2.06], [10.38, 2.33, 2.07], [7.62, 4.08, 9.0]], "B": [[0.57, 0.12, 3.99], [7.0, 3.95, 2.82], [8.93, 5.58, 7.34], [2.57, 3.66, 1.09]], "O": [[3.66, 6.71, 5.7], [5.03, 6.61, 0.65], [9.6, 10.15, 3.81], [0.22, 3.6, 5.25], [5.85, 0.63, 3.53], [2.32, 7.52, 7.59], [6.34, 3.56, 1.73], [8.01, 8.41, 8.3], [5.97, 0.74, 0.72], [9.08, 7.22, 10.48], [1.4, 2.98, 1.6], [6.71, 2.99, 7.54], [7.65, 5.54, 7.84], [8.92, 1.75, 1.2], [7.04, 6.03, 5.33], [9.29, 5.5, 4.52], [7.42, 5.32, 2.86], [8.95, 10.5, 9.93], [2.37, 0.77, 0.21], [9.68, 3.57, 3.03], [9.61, 4.44, 7.41], [3.5, 0.4, 2.84], [5.0, 2.41, 9.84], [4.09, 2.95, 7.58], [3.91, 5.36, 9.33], [4.42, 9.36, 4.59], [0.11, 7.68, 2.67], [0.8, 1.06, 2.87], [1.9, 5.26, 6.7], [1.2, 2.61, 7.7], [7.63, 1.04, 5.69], [3.66, 2.74, 1.62], [5.18, 9.18, 2.24], [4.36, 9.89, 9.1], [5.27, 2.6, 5.51], [9.42, 6.79, 6.89], [1.92, 8.48, 10.14], [5.29, 4.88, 6.77], [8.16, 9.18, 1.51], [1.29, 7.27, 5.31], [0.37, 0.76, 5.37], [6.56, 8.97, 10.13], [8.92, 4.72, 10.02], [5.1, 6.73, 3.51], [0.36, 6.11, 9.21], [1.53, 9.71, 4.06], [9.42, 0.88, 7.32], [10.48, 1.97, 9.95], [5.84, 8.03, 6.56], [2.43, 3.37, 10.07], [2.78, 5.05, 1.47], [8.09, 7.57, 3.7], [10.44, 8.66, 8.14], [2.58, 7.26, 2.61], [6.49, 0.22, 8.16], [6.22, 4.82, 9.83], [8.07, 2.23, 9.35], [8.99, 9.04, 6.07], [0.04, 5.52, 1.04], [5.64, 7.0, 8.73], [7.27, 3.18, 3.88], [1.02, 5.18, 3.54], [1.72, 0.34, 8.37]], "P": [[7.88, 6.13, 4.09], [5.21, 5.98, 9.83], [5.33, 3.38, 6.81], [9.84, 5.89, 10.32], [9.21, 8.27, 7.34], [4.69, 10.16, 3.32], [2.28, 6.69, 6.31], [10.37, 4.43, 4.06], [9.1, 1.43, 10.25]]}}, "density": {"method": "The volume that VASP's r²SCAN+rVV10 gave after the learned potential's quench.", "known_error": "It was 4% from the measured density (root mean square) in 45 oxide glasses and dense films.", "g_per_cm3": 2.77}, "thermal_conductivity": {"method": "Calculated by the harmonic theory of Allen and Feldman, in r²SCAN+rVV10 without spin, by our plane-wave PAW DFT code. That relaxed the cell's atoms again at its volume, to 0.003 eV/Å, and found its force constants by perturbation theory, at 500 eV and Γ. They were interpolated to 4×4×4 wavevectors, with the long-ranged forces of the Born charges. A mode's diffusivity sums its couplings to the others by the heat flux, and we gave that sum's delta function a Gaussian's standard deviation of 1.6 meV, which is four spacings of the lower half of the modes. The modes have Bose–Einstein statistics, and the structure is frozen at every temperature. Anharmonicity, the long free paths of sound waves, any electrons' heat and a film's interfaces are left out.", "known_error": "It usually reads low, and it failed its check on films. For about 55 bulk oxide glasses at room temperature, it gave a median 0.8 of the measured value, and 0.65 to 1.1 for eight in ten. About a quarter of those were measured as diffusivities, which we multiplied by our own heat capacities. For 19 oxide and nitride films the median was 0.8 too, but that range was 0.5 to 1.6, and it predicted the changes between one laboratory's films no better than assuming none. In–Zn and In–Ga–Zn oxides read 0.45 to 0.75, and no oxide of Hf or Zr could be checked. Other temperatures are nearly unchecked, and the cold values can be much lower still, as Si₃N₄'s was at 100 K.", "at_300_k_w_per_m_k": 0.96, "along_x_y_and_z_at_300_k_w_per_m_k": [0.894, 0.952, 1.03], "by_temperature_w_per_m_k": {"100 K": 0.426, "150 K": 0.625, "200 K": 0.772, "250 K": 0.88, "300 K": 0.96, "400 K": 1.07, "500 K": 1.13, "600 K": 1.17}}, "dielectric_response": {"method": "Perturbation theory in r²SCAN+rVV10 by our DFT code, on a shifted 2×2×2 mesh, with the ions' part from the harmonic modes at Γ. One soft mode can dominate that part in a cell.", "known_error": "These weren't themselves checked against measurements. In 356 oxide cells both constants were a median 2% above those of a method in VASP, whose static constant erred by about 25% against measured oxides. That one was 1.6 to 1.8 times too high for five of nine films with much La or Zr, and only 0.4 to 0.6 of the four highest measured constants, those of Nb₂O₅, SrTa₂O₆, LaLuO₃ and a bismuth borate.", "electronic_dielectric_constant": 2.51, "static_dielectric_constant": 5.96, "mean_born_charges_e": {"Al": 2.79, "B": 2.36, "O": -1.67, "P": 3.54}}, "run_times": ["r²SCAN+rVV10 relaxation, perturbation theory with a field and Allen–Feldman sums in our DFT code (99 atoms): 285 s on 16 vCPUs (AMD EPYC)."]}